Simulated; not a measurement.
{"formula": "BiOCl", "space_group": "P4/nmm", "property": "point defect", "of": {"defect": "O on Cl's site"}, "method": {"name": "r²SCAN+rVV10 supercell at one k-point, searched from several starting structures in PBEsol, corrected for its size, and set against HSE06's band edges", "program": "VASP 6.6.1, with our DFT code for the band edges and the permittivity, and pydefect 0.10.1 for the correction"}, "notes": ["Charges from +3 to −1 were calculated, in a supercell of 48 atoms whose images lie 10.7 Å apart. There, at one mean-value k-point, away from Γ, VASP relaxed 20 defect structures with PBEsol, and then, with r²SCAN+rVV10, the best at each charge that the defect held. A relaxation stops, often at its first step in the second functional, once it is predicted to gain under 4 meV more in the first or 8 meV in the second, and that gain is counted. One that runs out of steps may have up to 50 meV left. The size correction (after Kumagai and Oba) uses a static permittivity of 12 to 59 by axis.", "The remaining notes are on the crystal's structure and ground state.", "Without spin–orbit coupling, a wide gap in r²SCAN+rVV10 of an oxide of Bi is typically within about 10% of the measured edge of absorption.", "With spin–orbit coupling a gap in r²SCAN+rVV10 is usually too narrow, so it needn't be nearer the real one than the gap without."], "caution": "Some of these results are doubtful; see the notes after them.", "values": {"host_band_gap_eV": 3.58, "stable_charges": [3, 2, 1, 0, -1], "transition_levels": [{"charges": "+3/+2", "above_valence_band_eV": 0.21, "below_conduction_band_eV": 3.37}, {"charges": "+2/+1", "above_valence_band_eV": 0.66, "below_conduction_band_eV": 2.92}, {"charges": "+1/0", "above_valence_band_eV": 0.79, "below_conduction_band_eV": 2.79}, {"charges": "0/-1", "above_valence_band_eV": 1.06, "below_conduction_band_eV": 2.52}], "formation_energy_with_fermi_level_at_valence_band_top_eV": {"+3": 0.11, "+2": 0.32, "+1": 0.98, "0": 1.77, "-1": 2.84}, "formation_energy_with_fermi_level_in_mid_gap_eV": 1.05, "growth_for_these_energies": {"favours_the_defect": "most", "chemical_potentials_from_elements_at_0_K_eV": {"O": -1.1, "Cl": -1.61}, "in_equilibrium_with": ["O₂ gas at 1000 K and 1 bar", "solid Bi₂₄O₃₁Cl₁₀ from the Materials Project"]}, "opposite_growth": {"chemical_potentials_from_elements_at_0_K_eV": {"O": -2.87, "Cl": -1.64}, "in_equilibrium_with": ["elemental Bi", "solid BiCl₃ from our own calculations"], "adds_to_formation_energy_eV": 1.74}, "unpaired_electrons": {"+3": 0, "+2": 1, "+1": 0, "0": 1, "-1": 0}, "capture_of_a_carrier": {"charge_before": 0, "captures": "electron", "zero_phonon_line_eV": 2.52, "relaxation_energy_eV": 1.43, "mean_phonon_energy_meV": 30, "huang_rhys_factor": 46.9, "classical_barrier_to_nonradiative_capture_eV": 0.21, "emission_peak_if_radiative_eV": 1.09, "emission_width_at_300_K_eV": 0.67}}, "structure": {"origin_choice": 2, "cell": {"a": 3.887, "c": 7.377}, "sites": [["Bi", "2c", 0.25, 0.25, 0.17], ["O", "2a", 0.75, 0.25, 0], ["Cl", "2c", 0.25, 0.25, 0.6492]], "relaxed_in": "r²SCAN+rVV10", "starting_structure": "a measured one from the Crystallography Open Database"}, "ground_state": {"method": "r²SCAN+rVV10", "program": "our DFT code", "energy_above_hull_meV_per_atom": 0, "magnetic_order": "none"}, "notes_on_the_results": {"notes": ["Aligned by the mean electrostatic potential, HSE06's valence-band top lies 0.43 eV below r²SCAN+rVV10's, and its conduction-band bottom 0.18 eV above r²SCAN+rVV10's, whose gap is 2.96 eV with the supercell's settings. These values leave out spin–orbit coupling, which narrows the ground state's gap by 0.33 eV. Unless it is said below, a deep level stays put while those edges move, so its depth changes by that edge's shift.", "At a charge of −1, it has 4 Bi at 2.17 to 3.21 Å, 4 O at 2.65 to 3.18 Å and 2 Cl at 3.60 Å, where Cl had 5 Bi at 3.05 to 3.54 Å, 4 O at 3.24 Å and 4 Cl at 3.52 Å (of which 1 Bi is now 4.09 Å away and 2 Cl are now 4.01 Å away), and lies 0.7 Å off the site. At a charge of 0, with one unpaired electron and 83% of the atoms' spin on one O, it has 4 Bi at 2.46 to 3.12 Å, 4 O at 2.53 to 3.04 Å and 2 Cl at 3.70 Å, where Cl had 5 Bi at 3.05 to 3.54 Å, 4 O at 3.24 Å and 4 Cl at 3.52 Å (of which 1 Bi is now 4.24 Å away and 2 Cl are now 4.06 Å away), and lies 0.7 Å off the site. At a charge of +1, it has 3 Cl at 1.65 to 3.37 Å, 2 Bi at 2.39 Å and 1 O at 2.47 Å, where Cl had 5 Bi at 3.05 to 3.54 Å, 4 O at 3.24 Å and 4 Cl at 3.52 Å (of which 3 Bi are now 4.97 to 5.40 Å away, 3 O are now 4.17 to 5.31 Å away and 2 Cl are now 5.83 Å away), and lies 3.0 Å off the site. At a charge of +2, with one unpaired electron and 48% of the atoms' spin on one O and one Cl, it has 3 Cl at 1.61 to 3.34 Å, 2 Bi at 2.46 to 2.51 Å and 1 O at 2.52 Å, where Cl had 5 Bi at 3.05 to 3.54 Å, 4 O at 3.24 Å and 4 Cl at 3.52 Å (of which 3 Bi are now 4.88 to 5.41 Å away, 3 O are now 4.18 to 5.31 Å away and 2 Cl are now 5.78 to 5.81 Å away), and lies 3.0 Å off the site. At a charge of +3, it has 3 Cl at 1.62 to 3.35 Å, 2 Bi at 2.32 to 2.58 Å and 1 O at 2.49 Å, where Cl had 5 Bi at 3.05 to 3.54 Å, 4 O at 3.24 Å and 4 Cl at 3.52 Å (of which 3 Bi are now 4.71 to 5.29 Å away, 3 O are now 3.93 to 5.12 Å away and 2 Cl are now 5.51 to 5.68 Å away), and lies 2.7 Å off the site.", "At a charge of 0 the defect can capture an electron from the conduction-band bottom, which frees 2.52 eV. The atoms then move, by 5.9 amu^½ Å in mass-weighted distance, and give 1.43 eV to phonons, so the emission peaks at 1.09 eV. Of that relaxation, 0.38 eV is the correction for the cell's size, mostly for the ions' polarisation beyond it. The motion and its forces are only those within the cell. By the forces that set off that motion, the phonons' mean energy is 30 meV, and so the Huang–Rhys factor is 47. That makes the band 0.49 eV wide at half its height in the cold, and 0.67 eV at 300 K. The two states' parabolas cross 0.21 eV up, which is the classical barrier to capture without light. Any error in HSE06's gap passes into these energies. Stiff modes rule the phonons' mean energy, so the Huang–Rhys factor is a lower bound. In our tests in GaN, this method's emission peaks were 0.15 to 0.9 eV too low.", "That near the valence-band top, and at so high a charge, (+3/+2) may not lie in the gap at all, given the error of the correction for the cell's size.", "Cl₂ and O₂ are taken as no richer than at 1000 K and 1 bar, and all else is at 0 K. With the Fermi level less than 0.74 eV below the conduction-band bottom its energy is below zero, so it would form until it had pushed the Fermi level back.", "The level (+3/+2) lies inside r²SCAN's own valence band, and would leave the gap if it moved with that edge to HSE06's. The charge +1 is stable by only 0.06 eV, which is within this method's error, so it may not be stable at all. At a charge of +1, +2 and +3 it has moved so far that it is really an interstitial beside a vacancy. Only the nearest neighbours are listed, so longer bonds may be left out. In such a compound of Bi, HSE06's gap may be too wide as well as too narrow, and the levels' depths err with it. The edges' error also passes into the formation energies of charged states, and of those with a shallow or localised carrier."], "on_the_method": {"known_error": "This sort of defect wasn't checked systematically, but donors' levels deeper than 0.1 eV were 0.4 eV from measured ones on average, and anion vacancies' 0.6 eV; formation energies were 0.5 eV off for Schottky and Frenkel pairs, nearly all in halides, and a like calculation of neutral oxygen vacancies was 0.8 eV off."}}, "run_times": {"this_property": ["Our DFT code, r²SCAN single point, 2 runs (6 atoms): 3 s (72 k-points) and 6 s (384 k-points) on 4 vCPUs (AMD EPYC).", "Our DFT code, r²SCAN single point with band energies, 4 runs (6 atoms, 72 k-points): from 4 s (bands at 10 k-points) to 7 s (bands at 51 k-points) on 4 vCPUs (AMD EPYC), summing to 22 s.", "Our DFT code, HSE06 single point with band energies (6 atoms, 75 k-points, bands at 4 k-points): 16 s on 16 vCPUs (AMD EPYC).", "Our DFT code, r²SCAN single point with band energies (6 atoms, 216 k-points, bands at 4 k-points): 6 s on 4 vCPUs (AMD EPYC).", "Our DFT code, r²SCAN DFPT Γ-point phonons, permittivity and Born charges with their ground state (6 atoms, 72 k-points, further k-points of its own for the field's response): 26 s on 4 vCPUs (AMD EPYC).", "Our DFT code, r²SCAN DFPT Γ-point phonons with their ground state (6 atoms, 300 k-points): 18 s on 16 vCPUs (AMD EPYC).", "pydefect, finite-size charge corrections, 23 runs: 2 to 4 s each on 4 vCPUs (AMD EPYC), summing to 59 s.", "Its runs, timed or not, include those on the perfect crystal, and any on an element, but not those behind its hull of competing phases."]}}